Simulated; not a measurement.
{"formula": "Ba2Pd4BiSb3", "space_group": "P-4m2", "property": "Bader charges", "method": {"name": "r²SCAN+rVV10, with Bader's analysis of the density", "program": "our DFT code", "known_error": "In our tests on over 100 crystals, our DFT code's and VASP's mean charges of an element differed by 0.01 e in the median, and by about 0.3 e at most, in perchlorates, where our DFT code's match a calculation with all the electrons."}, "notes": ["Sites are numbered by element in the order of the structure's list, and are given only where an element's atoms differ by 0.05 e or more.", "A Bader charge is not an oxidation state: in a salt it's usually smaller, and in an alloy it also counts how the atoms share the space.", "Our own script averages the atoms' charges, and gives any maximum of the density on a bond between two like atoms of a non-metal or metalloid to those atoms.", "Electrons between the atoms, as in an electride, count as an atom's unless the density has a maximum there.", "The values leave out spin–orbit coupling."], "structure": {"cell": {"a": 4.776, "c": 10.785}, "sites": [["Ba", "2g", 0, 0.5, 0.2417], ["Pd", "1a", 0, 0, 0], ["Pd", "1b", 0.5, 0.5, 0], ["Pd", "2g", 0, 0.5, 0.6308], ["Bi", "1c", 0.5, 0.5, 0.5], ["Sb", "1d", 0, 0, 0.5], ["Sb", "2g", 0, 0.5, 0.8799]], "relaxed_in": "r²SCAN+rVV10", "starting_structure": "a calculated one from the Alexandria database"}, "values": {"mean_charges_e": {"Ba": 1.29, "Pd": -0.6, "Bi": 0.13, "Sb": -0.1}, "charges_of_unlike_sites_e": {"Pd1": -0.53, "Pd2": -0.53, "Pd3": -0.67}, "mean_basin_volumes_Å3": {"Ba": 25.9, "Pd": 22.2, "Bi": 26.3, "Sb": 26.3}}, "ground_state": {"method": "r²SCAN+rVV10", "program": "our DFT code", "energy_above_hull_meV_per_atom": 2, "magnetic_order": "none"}, "run_times": {"this_property": ["Our DFT code, r²SCAN+rVV10 single point with Bader charges (10 atoms, 384 k-points): 65 s on 4 vCPUs (AMD EPYC)."]}}